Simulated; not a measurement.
{"formula": "CsAuSe2S", "space_group": "C2/c", "property": "Mössbauer parameters", "of": {"nucleus": "197Au"}, "method": {"name": "r²SCAN+rVV10", "program": "dft", "known_error": "Those of linear gold(I) were 11 to 38% too small, and those of square-planar gold(III) up to 1.9 mm/s off, most of all where the measured one is near zero."}, "notes": ["Spin–orbit coupling is left out, which can move the gradients at and beside Au. In our tests it moved some heavy elements' by next to nothing, and Bi's in Bi₂Se₃ by over half.", "The line was fitted to shifts from −1.47 to +2.45 mm/s, so one outside that range may be further off.", "The remaining notes are on the crystal's structure and ground state.", "The gap in r²SCAN+rVV10 is typically 20 to 30% too narrow, by our tests."], "values": {"sites": {"Au": {"isomer_shift_mm_per_s": null, "quadrupole_splitting_mm_per_s": -5.16, "Vzz_1e21_V_per_m2": -48.6, "asymmetry": 0.07, "Vzz_axis": "towards a neighbouring Se"}}}, "structure": {"cell": {"a": 6.369, "b": 13.63, "c": 7.556, "beta": 113.27}, "sites": [["Cs", "4e", 0, 0.1563, 0.25], ["Au", "4e", 0, 0.4265, 0.25], ["Se", "8f", 0.2219, 0.412, 0.0553], ["S", "4e", 0, 0.8114, 0.25]], "relaxed_in": "r²SCAN+rVV10", "starting_structure": "a calculated one, made by putting other elements into a structure from the Materials Project or the Crystallography Open Database and relaxing it with the learned potential PET-OMat"}, "ground_state": {"method": "r²SCAN+rVV10", "program": "dft", "energy_above_hull_meV_per_atom": 30, "magnetic_order": "none"}, "notes_on_the_results": {"notes": ["The parameters are for atoms at rest. Velocities are for the γ ray of 77.3 keV. The splitting has the sign of eQVzz, for the ground level's tabulated quadrupole moment Q of +547 mb (Stone, IAEA, INDC(NDS)-0833, 2021).", "At Au the isomer shift comes out as +3.31 mm/s.", "By Löwdin's projections in the DFT code, Au's d orbitals hold 9.65 electrons, and dxy + dx²−y² − (dxz + dyz)/2 − dz² is +0.22, with z along the axis of Vzz. These counts move charge from anions to cations, so they compare only between sites with like neighbours, and to about 0.03 electron. A positive imbalance makes Vzz more positive, but uneven p orbitals, which aren't counted, often outweigh it.", "The isomer shift is against a source in Pt, from the density at the nucleus by a straight line that is fitted to the measured shifts of 12 sites. It misses those by nearly a fifth of their range, so the shift isn't given as a value."]}, "run_times": {"this_property": ["r²SCAN+rVV10 single point with electric field gradients (10 atoms, 180 k-points): 44 s on 4 vCPUs (Intel Xeon).", "r²SCAN+rVV10 single point (10 atoms, 180 k-points): 8 s on 16 vCPUs (AMD EPYC).", "Together these used 5.1 vCPU-minutes."]}}